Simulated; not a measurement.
{"formula": "TiVO4", "space_group": "P1", "property": "Bader charges", "method": {"name": "r²SCAN+U (U = 1.4 eV on Ti and 1 eV on V), with Bader's analysis of the density", "program": "our DFT code", "known_error": "In our tests on over 100 crystals, our DFT code's and VASP's mean charges of an element differed by 0.01 e in the median, and by about 0.3 e at most, in perchlorates, where our DFT code's match a calculation with all the electrons."}, "notes": ["Sites are numbered by element in the order of the structure's list, and are given only where an element's atoms differ by 0.05 e or more.", "A Bader charge is not an oxidation state: in a salt it's usually smaller, and in an alloy it also counts how the atoms share the space.", "Our own script averages the atoms' charges, and gives any maximum of the density on a bond between two like atoms of a non-metal or metalloid to those atoms.", "The remaining notes are on the crystal's structure and ground state.", "r²SCAN+U can choose the wrong magnetic order, or give one to a crystal that really has none.", "A U can give moments to a compound with one d electron that really has none, as it does the metal SrVO₃, and VO₂, whose ions really pair."], "values": {"mean_charges_e": {"Ti": 2.41, "V": 2.23, "O": -1.16}, "charges_of_unlike_sites_e": {"O1": -1.18, "O2": -1.17, "O3": -1.11, "O4": -1.17, "O5": -1.19, "O6": -1.16, "O7": -1.16, "O8": -1.13, "O9": -1.18, "O10": -1.17, "O11": -1.17, "O12": -1.14, "O13": -1.15, "O14": -1.19, "O15": -1.16, "O16": -1.12}, "mean_basin_volumes_Å3": {"Ti": 6.9, "V": 7.0, "O": 13.4}}, "structure": {"cell": {"a": 5.498, "b": 7.505, "c": 7.599, "alpha": 103.99, "beta": 101.98, "gamma": 110.32}, "sites": [["Ti", "1a", 0, 0, 0], ["Ti", "1a", 0.0182, 0.5133, 0.9964], ["Ti", "1a", 0.5097, 0.7589, 0.4852], ["Ti", "1a", 0.5066, 0.2552, 0.5117], ["V", "1a", 0.3954, 0.3338, 0.8935], ["V", "1a", 0.3974, 0.8363, 0.8767], ["V", "1a", 0.8915, 0.581, 0.392], ["V", "1a", 0.8988, 0.089, 0.3782], ["O", "1a", 0.0736, 0.7736, 0.9845], ["O", "1a", 0.085, 0.2673, 0.9741], ["O", "1a", 0.1788, 0.6976, 0.5967], ["O", "1a", 0.1894, 0.1264, 0.2757], ["O", "1a", 0.1931, 0.6186, 0.2687], ["O", "1a", 0.2077, 0.2118, 0.6145], ["O", "1a", 0.3229, 0.5681, 0.8958], ["O", "1a", 0.3276, 0.0521, 0.8886], ["O", "1a", 0.5679, 0.0199, 0.4812], ["O", "1a", 0.583, 0.5178, 0.4734], ["O", "1a", 0.6816, 0.8659, 0.7679], ["O", "1a", 0.6874, 0.4523, 0.1037], ["O", "1a", 0.7007, 0.9572, 0.1032], ["O", "1a", 0.7059, 0.3795, 0.7747], ["O", "1a", 0.8208, 0.8165, 0.3941], ["O", "1a", 0.8271, 0.3037, 0.3921]], "relaxed_in": "r²SCAN+U (U = 1.4 eV on Ti and 1 eV on V)", "starting_structure": "a calculated one from the Materials Project"}, "ground_state": {"method": "r²SCAN+U", "program": "our DFT code", "energy_above_hull_meV_per_atom": 28, "magnetic_order": "ferromagnetic"}, "notes_on_the_results": {"notes": ["The remaining notes are on the crystal's structure and ground state.", "Another structure of this formula, one from Alexandria in space group C2/m, lies 23 meV per atom below the crystal."]}, "run_times": {"this_property": ["Our DFT code, r²SCAN+U single point with Bader charges (24 atoms, 144 k-points, spin-polarised): 95 s on 16 vCPUs (AMD EPYC)."]}}